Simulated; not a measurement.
{"formula": "C10H8HgI2N2S2", "space_group": "C2/c", "property": "band gap", "method": {"name": "HSE06, without phonons or spin–orbit coupling, but for the values that name the coupling", "program": "dft", "known_error": "In our tests on 150 semiconductors to which it gave 1 to 4 eV, HSE06 missed the measured gap by 0.3 eV on average, and was up to about 1 eV too narrow in ionic ones."}, "notes": ["HSE06's band edges were sought on its k-mesh, at points where the ground state's bands lie at or near their edges, and where its own levels pointed to a narrower gap. So a place that symmetry doesn't fix is usually taken from those bands, and is only rough.", "The change that spin–orbit coupling makes to the gap is from HSE06 made self-consistent with it.", "In our tests on 16 gaps under 4 eV, HSE06 with the coupling was 0.2 eV narrower than measured on average, and it can be 1 eV narrower in an ionic crystal.", "Coordinates of k are in the reciprocal axes of the conventional cell."], "structure": {"cell": {"a": 14.015, "b": 10.033, "c": 10.945, "beta": 94.83}, "sites": [["N", "8f", 0.0247, 0.1817, 0.4146], ["H", "8f", 0.0978, 0.3113, 0.8633], ["H", "8f", 0.1082, 0.1406, 0.0266], ["H", "8f", 0.1595, 0.2357, 0.3691], ["H", "8f", 0.1814, 0.4144, 0.5256], ["Hg", "4e", 0, 0.0165, 0.25], ["C", "8f", 0.0392, 0.2991, 0.9207], ["C", "8f", 0.0427, 0.3776, 0.5942], ["C", "8f", 0.045, 0.2032, 0.0119], ["C", "8f", 0.1038, 0.2566, 0.4298], ["C", "8f", 0.116, 0.356, 0.5174], ["S", "8f", 0.0608, 0.5044, 0.706], ["I", "8f", 0.1844, 0.048, 0.733]], "relaxed_in": "r²SCAN+rVV10", "starting_structure": "a measured one from the Crystallography Open Database"}, "values": {"band_gap_eV": 3.97, "gap_type": "indirect, but nearly direct", "valence_top_at": "near k = (0.45, 0, −0.33)", "conduction_bottom_at": "near k = (0.28, 0, −0.02)", "least_direct_gap_eV": 3.99, "least_direct_gap_at": "near k = (0.36, 0.02, −0.01)", "band_gap_with_spin_orbit_eV": 3.81, "least_direct_gap_with_spin_orbit_eV": 3.84}, "ground_state": {"method": "r²SCAN+rVV10", "program": "dft", "energy_above_hull_meV_per_atom": 251, "band_gap_eV": 3.23, "band_gap_with_spin_orbit_eV": 3.08, "magnetic_order": "none"}, "notes_on_the_results": {"notes": ["At their nearest, the two edges' k-points lie 0.19 Å⁻¹ apart."]}, "run_times": {"this_property": ["HSE06 single point with band energies, 2 runs (50 atoms, 9 k-points): 41 s (bands at 5 k-points) and 61 s (bands at 9 k-points) on 16 vCPUs (AMD EPYC).", "HSE06+SOC single point with band energies (50 atoms, 9 k-points, bands at 5 k-points): 4.1 min on 32 vCPUs (AMD EPYC).", "Together these used 2.7 vCPU-hours."]}}